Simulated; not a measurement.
{"formula": "Sr2Pt2Au", "space_group": "Immm", "property": "relaxed structure and formation energy", "method": {"name": "r²SCAN", "program": "our DFT code", "known_error": "On alloys and other crystals with few anions or none in our tests, it missed measured formation enthalpies by 0.05 eV per atom and volumes by 1.5% on average. Its competing phases and elements may have used any of our builds. Put on one zero, their energies agreed within 0.13 meV per atom in nine of ten, but about one magnetic run in fifty ended in another state."}, "notes": ["A learned potential took the relaxation's first steps, and DFT finished it. No distortion of lower symmetry was looked for, except any that an order of spins or orbitals brings, so the crystal may be unstable against one.", "The values with spin–orbit coupling rest on a further run, with no atom moved. All the others leave it out. In our tests on six compounds, our DFT code and VASP differed by 0.01 eV per atom on average in the coupling's effect on the formation energy.", "The hull is built from a list of measured and predicted phases of these elements, in the same method. Most of those were relaxed by a learned potential and then loosely by DFT, which in a few left the potential's cell as it was.", "In our tests the cohesive energies of 22 transition metals missed by 0.4 eV per atom on average, and a compound carries its elements' errors in proportion.", "The states at the Fermi level are averaged over about 0.1 eV.", "The formation energy is relative to fcc Sr (ferromagnetic in r²SCAN, unlike the real metal; the moments lower that metal by about 8 meV per Sr atom), fcc Pt and fcc Au.", "Our list of phases has no other structure of this formula, so none was compared."], "values": {"formation_energy_eV_per_atom": -0.88, "energy_above_hull_meV_per_atom": 18, "cohesive_energy_eV_per_atom": 4.56, "band_gap_eV": 0.0, "states_at_fermi_level_per_eV_per_atom": 0.32, "unenhanced_sommerfeld_coefficient_mJ_per_K2_per_mol_of_atoms": 0.75, "density_g_per_cm3": 10.64, "volume_Å3_per_atom": 23.8, "magnetic_order": "none", "formation_energy_with_spin_orbit_eV_per_atom": -0.849, "band_gap_with_spin_orbit_eV": 0.0, "states_at_fermi_level_with_spin_orbit_per_eV_per_atom": 0.34, "dimensions_of_bonding": 3, "is_polar": false, "nearest_neighbours_Å": {"Pt–Pt": 2.68, "Pt–Au": 2.78, "Sr–Pt": 3.1}, "neighbours": {"Sr": "6 Pt (2 at 3.10 and 4 at 3.22 Å), 4 Au (2 at 3.35 and 2 at 3.57 Å) and 5 Sr (1 at 3.55 and 4 at 3.80 Å)", "Pt": "2 Pt at 2.68 and 3.01 Å, 2 Au at 2.78 Å and 6 Sr (2 at 3.10 and 4 at 3.22 Å)", "Au": "4 Pt at 2.78 Å and 8 Sr (4 at 3.35 and 4 at 3.57 Å) [icosahedron]"}, "lowest_mixture_of_other_formulas": [{"formula": "Sr2Pt3", "space_group": "Cmce", "share_of_atoms": 0.667, "formation_energy_eV_per_atom": -0.945, "structure_is_from": "OQMD"}, {"formula": "Sr3Au4", "space_group": "Immm", "share_of_atoms": 0.233, "formation_energy_eV_per_atom": -0.812, "structure_is_by_analogy": true}, {"formula": "SrAu2", "space_group": "Imma", "share_of_atoms": 0.1, "formation_energy_eV_per_atom": -0.793, "structure_is_from": "the Materials Project"}], "energy_above_that_mixture_meV_per_atom": 18}, "structure": {"cell": {"a": 4.663, "b": 5.693, "c": 8.964}, "sites": [["Sr", "4i", 0, 0, 0.3022], ["Pt", "4g", 0, 0.2646, 0], ["Au", "2b", 0, 0.5, 0.5]], "relaxed_in": "r²SCAN", "before_relaxation": {"source": "a calculated one from the Alexandria database", "space_group": "Immm", "cell": {"a": 4.684, "b": 5.757, "c": 9.048}, "sites": [["Sr", "4i", 0, 0, 0.3015], ["Pt", "4g", 0, 0.2669, 0], ["Au", "2b", 0, 0.5, 0.5]]}}, "notes_on_the_results": {"notes": ["No lower state came from starting with parallel spins."]}, "run_times": {"relaxation_and_ground_state": ["The learned potential PET-MAD, first guess at the structure, which DFT may not use (5 atoms): 15 s on 4 vCPUs (AMD EPYC).", "Our DFT code, r²SCAN single point, 5 runs (5 atoms): from 7 s (240 k-points, spin-polarised, light settings) to 16 s (784 k-points) on 4 vCPUs (AMD EPYC), summing to 51 s.", "Our DFT code, r²SCAN relaxation (5 atoms, 384 k-points, 5 steps): 20 s on 4 vCPUs (AMD EPYC).", "Our DFT code, r²SCAN single point with band energies (5 atoms, 432 k-points, bands at 322 k-points): 25 s on 4 vCPUs (AMD EPYC).", "Our DFT code, r²SCAN single point with density of states (5 atoms, 245 k-points, 1,960-point k-mesh for the density of states): 12 s on 4 vCPUs (AMD EPYC).", "Our DFT code, r²SCAN+SOC single point with density of states (5 atoms, 245 k-points, 1,960-point k-mesh for the density of states): 25 s on 16 vCPUs (AMD EPYC).", "Together these used 15 vCPU-minutes."]}}